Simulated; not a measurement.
{"series": "Core levels of the products of the adsorption of F2 on metals with adsorbed O", "what_changes": "the metal, with its usual cover of O", "about": "These values are gathered from the members' own records, and the series may have further members that aren't given here. A pair of members is compared in the methods that have both. The methods disagree on it if two put it in opposite orders, each by more than any stated margin, and it's otherwise too close to tell if one is within that margin. Signs are counted likewise. A percentage is null where the mean size is within the margin. Agreement between methods doesn't show that they're right.", "quantities": [{"quantity": "F 1s binding energy from the Fermi level, in eV", "methods_and_checks": ["Plane-wave PAW DFT in VASP 6.6.1, as the difference of total energies with and without a core hole, corrected on a surface for the hole's periodic images. Each functional takes the same structure, which r²SCAN+rVV10 in our DFT code relaxed, mostly from a learned potential's proposal. Each element's binding energies are tied to one measured line, so the functionals' agreement on their size shows little, and it's their changes between members that test them. The runs have a frozen core, and on our test molecules r²SCAN's 2p shifts of Al, Si, P and S were on average 6 to 7% larger than all-electron PySCF's, by up to 0.6 eV, and some metals' were off by as large a share or more. A small shift whose initial- and final-state parts nearly cancel can be off by a larger one. A member with unlike atoms of an element gives the sort that its note names. Unless the quantity names an element, that atom can be of another element from one member to the next, as the one that binds comes first. Outside metals each face has its own zero, its vacuum level, so a change of binding energy between faces includes that of their potentials, and spectra wouldn't show it as it stands. Members can differ in their site and coverage, and their own records have the known errors."], "members": [{"member": "Mo(110), with half a layer of O in threefold hollows (2×1)", "note": "1s of F, bonded to 3 Mo of the surface; its sort is unchecked against measurements", "r²SCAN": 684.38, "RPBE": 684.34, "PBEsol": 684.48}, {"member": "Ru(0001), with a quarter layer of O in hcp hollows (2×2)", "note": "1s of F, bonded to Ru of the surface; its sort is unchecked against measurements", "r²SCAN": 681.96, "RPBE": 682.08, "PBEsol": 682.15}, {"member": "Ir(111), with a quarter layer of O in fcc hollows (2×2)", "note": "1s of F, bonded to Ir of the surface; its sort is unchecked against measurements", "r²SCAN": 681.77, "RPBE": 681.92, "PBEsol": 682.0}], "agreement": {"margin": 0.1, "all methods": {"on_each_member's_sign": {"agree": 3, "disagree": 0}, "on_each_pair's_order": {"agree": 3, "disagree": 0}}, "RPBE against r²SCAN": {"on_each_member's_sign": {"agree": 3, "disagree": 0}, "on_each_pair's_order": {"agree": 3, "disagree": 0}, "mean_difference": 0.0767, "mean_absolute_difference_as_percent_of_the_mean_size": 0.0, "mean_absolute_difference_in_changes_between_members_as_percent_of_their_mean_size": 7.3}, "PBEsol against r²SCAN": {"on_each_member's_sign": {"agree": 3, "disagree": 0}, "on_each_pair's_order": {"agree": 3, "disagree": 0}, "mean_difference": 0.173, "mean_absolute_difference_as_percent_of_the_mean_size": 0.0, "mean_absolute_difference_in_changes_between_members_as_percent_of_their_mean_size": 5.0}}}, {"quantity": "shift from free F2's F bonded to F, in eV", "methods_and_checks": ["Plane-wave PAW DFT in VASP 6.6.1, as the difference of total energies with and without a core hole, corrected on a surface for the hole's periodic images. Each functional takes the same structure, which r²SCAN+rVV10 in our DFT code relaxed, mostly from a learned potential's proposal. Each element's binding energies are tied to one measured line, so the functionals' agreement on their size shows little, and it's their changes between members that test them. The runs have a frozen core, and on our test molecules r²SCAN's 2p shifts of Al, Si, P and S were on average 6 to 7% larger than all-electron PySCF's, by up to 0.6 eV, and some metals' were off by as large a share or more. A small shift whose initial- and final-state parts nearly cancel can be off by a larger one. A member with unlike atoms of an element gives the sort that its note names. Unless the quantity names an element, that atom can be of another element from one member to the next, as the one that binds comes first. Outside metals each face has its own zero, its vacuum level, so a change of binding energy between faces includes that of their potentials, and spectra wouldn't show it as it stands. Members can differ in their site and coverage, and their own records have the known errors."], "members": [{"member": "Mo(110), with half a layer of O in threefold hollows (2×1)", "note": "1s of F, bonded to 3 Mo of the surface; counted from free F2's F bonded to F; its sort is unchecked against measurements", "r²SCAN": -7.27, "RPBE": -7.43, "PBEsol": -7.21}, {"member": "Ru(0001), with a quarter layer of O in hcp hollows (2×2)", "note": "1s of F, bonded to Ru of the surface; counted from free F2's F bonded to F; its sort is unchecked against measurements", "r²SCAN": -9.57, "RPBE": -9.57, "PBEsol": -9.39}, {"member": "Ir(111), with a quarter layer of O in fcc hollows (2×2)", "note": "1s of F, bonded to Ir of the surface; counted from free F2's F bonded to F; its sort is unchecked against measurements", "r²SCAN": -9.26, "RPBE": -9.28, "PBEsol": -9.11}], "agreement": {"margin": 0.1, "all methods": {"on_each_member's_sign": {"agree": 3, "disagree": 0}, "on_each_pair's_order": {"agree": 3, "disagree": 0}}, "RPBE against r²SCAN": {"on_each_member's_sign": {"agree": 3, "disagree": 0}, "on_each_pair's_order": {"agree": 3, "disagree": 0}, "mean_difference": -0.06, "mean_absolute_difference_as_percent_of_the_mean_size": 0.7, "mean_absolute_difference_in_changes_between_members_as_percent_of_their_mean_size": 7.0}, "PBEsol against r²SCAN": {"on_each_member's_sign": {"agree": 3, "disagree": 0}, "on_each_pair's_order": {"agree": 3, "disagree": 0}, "mean_difference": 0.13, "mean_absolute_difference_as_percent_of_the_mean_size": 1.5, "mean_absolute_difference_in_changes_between_members_as_percent_of_their_mean_size": 5.2}}}, {"quantity": "shift from the substrate's own line, of a surface atom that the species has changed, in eV", "methods_and_checks": ["Plane-wave PAW DFT in VASP 6.6.1, as the difference of total energies with and without a core hole, corrected on a surface for the hole's periodic images. Each functional takes the same structure, which r²SCAN+rVV10 in our DFT code relaxed, mostly from a learned potential's proposal. Each element's binding energies are tied to one measured line, so the functionals' agreement on their size shows little, and it's their changes between members that test them. The runs have a frozen core, and on our test molecules r²SCAN's 2p shifts of Al, Si, P and S were on average 6 to 7% larger than all-electron PySCF's, by up to 0.6 eV, and some metals' were off by as large a share or more. A small shift whose initial- and final-state parts nearly cancel can be off by a larger one. A member with unlike atoms of an element gives the sort that its note names. Unless the quantity names an element, that atom can be of another element from one member to the next, as the one that binds comes first. Outside metals each face has its own zero, its vacuum level, so a change of binding energy between faces includes that of their potentials, and spectra wouldn't show it as it stands. Members can differ in their site and coverage, and their own records have the known errors."], "members": [{"member": "Mo(110), with half a layer of O in threefold hollows (2×1)", "note": "3d5/2 of surface Mo bonded to O and 10 Mo, and to F of the species; its sort is unchecked against measurements", "r²SCAN": 0.23, "RPBE": 0.18, "PBEsol": 0.19}, {"member": "Ru(0001), with a quarter layer of O in hcp hollows (2×2)", "note": "3d5/2 of surface Ru bonded to 9 Ru, and to F of the species; its sort is unchecked against measurements", "r²SCAN": 0.05, "RPBE": 0.06, "PBEsol": 0.09}, {"member": "Ir(111), with a quarter layer of O in fcc hollows (2×2)", "note": "4f7/2 of surface Ir bonded to 9 Ir, and to F of the species; its sort is unchecked against measurements", "r²SCAN": 0.01, "RPBE": 0.02, "PBEsol": 0.04}], "agreement": {"margin": 0.1, "all methods": {"on_each_member's_sign": {"agree": 1, "disagree": 0, "too_close_to_tell": 2}, "on_each_pair's_order": {"agree": 1, "disagree": 0, "too_close_to_tell": 2}}, "RPBE against r²SCAN": {"on_each_member's_sign": {"agree": 1, "disagree": 0, "too_close_to_tell": 2}, "on_each_pair's_order": {"agree": 2, "disagree": 0, "too_close_to_tell": 1}, "mean_difference": -0.01, "mean_absolute_difference_as_percent_of_the_mean_size": null, "mean_absolute_difference_in_changes_between_members_as_percent_of_their_mean_size": 27.3}, "PBEsol against r²SCAN": {"on_each_member's_sign": {"agree": 1, "disagree": 0, "too_close_to_tell": 2}, "on_each_pair's_order": {"agree": 1, "disagree": 0, "too_close_to_tell": 2}, "mean_difference": 0.01, "mean_absolute_difference_as_percent_of_the_mean_size": null, "mean_absolute_difference_in_changes_between_members_as_percent_of_their_mean_size": 36.4}}}]}